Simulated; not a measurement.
{"formula": "TlPuCl4", "space_group": "C2/c", "property": "effective masses", "method": {"name": "r²SCAN+rVV10 without spin–orbit coupling or phonons, as the bare bands' conductivity masses, averaged over each edge's carriers at 300 K", "program": "The DFT code and BoltzTraP2 26.3.1"}, "notes": ["A carrier's mass is the harmonic mean over directions.", "The distance to the next band is the least at one k-point, among the states within 0.1 eV of the edge.", "A density-of-states mass is that of one band with both spins which would hold as many carriers.", "The moments are held in their order, which a real crystal may have lost at 300 K. Another order, even of nearly the same energy, can halve or double a heavy mass.", "Values are capped at 50 mₑ. A heavier mass is only rough, and the interpolation's noise can make it far too light.", "In reality an actinide's 5f bands are much changed by spin–orbit coupling and by correlation, which are left out, so the figures for any edge that is made of them are only a rough guide.", "Coordinates of k are in the reciprocal axes of the conventional cell.", "The remaining notes are on the crystal's structure and ground state.", "A partly filled 5f shell has several states in r²SCAN, and a calculation can end in one that is up to 0.1 eV per atom above the lowest, with another gap and another ranking of the magnetic orders.", "r²SCAN puts the filled 5f levels of plutonium too high and the empty ones too low, so the real gap may be much wider than r²SCAN's, as it was by 1.5 to 2 eV in our tests of three dioxides.", "With spin–orbit coupling a gap in r²SCAN+rVV10 is usually too narrow, so it needn't be nearer the real one than the gap without.", "r²SCAN+rVV10 can choose the wrong magnetic order, or give one to a crystal that really has none."], "caution": "Some of these results are doubtful; see the notes after them.", "values": {"electron_mass_mₑ": 27, "electron_masses_by_direction_mₑ": {"at 2° from c": 12, "at 2° from the normal to the bc plane": "over 50", "along b": "over 50"}, "electron_density_of_states_mass_mₑ": 11, "effective_density_of_conduction_states_at_300_K_per_cm3": 9.6e+20, "conduction_bottom_at": "zone-boundary point k = (1, 0, 0)", "distance_to_the_next_conduction_band_of_its_spin_eV": 0.0, "distance_to_the_conduction_bottom_of_the_other_spin_eV": 1.59, "hole_mass_mₑ": "over 50", "hole_masses_by_direction_mₑ": {"along c": "over 50", "along b": "over 50", "normal to the bc plane": "over 50"}, "hole_density_of_states_mass_mₑ": 25, "effective_density_of_valence_states_at_300_K_per_cm3": 3.2e+21, "valence_top_at": "Γ", "distance_to_the_next_valence_band_of_its_spin_eV": 0.0, "distance_to_the_valence_top_of_the_other_spin_eV": 1.9}, "structure": {"cell": {"a": 16.21, "b": 6.609, "c": 7.153, "beta": 108.29}, "sites": [["Tl", "4e", 0, 0.2794, 0.25], ["Pu", "4c", 0.25, 0.25, 0], ["Cl", "8f", 0.0956, 0.0954, 0.9711], ["Cl", "8f", 0.183, 0.4122, 0.6253]], "relaxed_in": "r²SCAN+rVV10", "starting_structure": "a calculated one from the Alexandria database"}, "ground_state": {"method": "r²SCAN+rVV10", "program": "dft", "energy_above_hull_meV_per_atom": 76, "magnetic_order": "ferromagnetic", "kind_of_order_is_decided_in_this_method": false}, "notes_on_the_results": {"notes": ["Electrons, whose edge lies at the zone-boundary point k = (1, 0, 0): 11.7 mₑ at 2° from c, 75 at 2° from the normal to the bc plane and 79 along b, with a harmonic mean of 26.8. Their density-of-states mass, that of one band with both spins which would hold as many carriers as all their valleys do, is 11.3 mₑ. At the edge's own wavevector, the next band of its spin lies 0.05 eV higher. Among the states within 0.1 eV of the edge, that vertical distance falls to zero. The other spin's edge lies about 1.59 eV higher.", "The valence band comes within 0.02 eV of its top at the zone-boundary point k = (1, 0, 0) too.", "Holes, whose edge lies at Γ: 450 mₑ along c, 700 along b and 3200 normal to the bc plane, with a harmonic mean of 760. Their band comes within 0.02 eV of that edge at the zone-boundary point k = (1, 0, 0), where the gap counts as direct. Their density-of-states mass, that of one band with both spins which would hold as many carriers as all their valleys do, is 25.5 mₑ. At the edge's own wavevector, the next band of its spin lies 0.02 eV lower. Among the states within 0.1 eV of the edge, that vertical distance falls to zero. The other spin's edge lies about 1.90 eV lower.", "HSE06 puts a band edge in another valley, so the masses may differ from these.", "The gap of these bands, 0.92 eV, is well under HSE06's, 3.43, so their edges may be other states than the real ones, or have other shapes.", "The remaining notes are on the crystal's structure and ground state.", "The ground state's moments on plutonium are the spins alone, without the orbital moments that spin–orbit coupling brings. The real moments on plutonium, and their order, may be quite different, or they may vanish.", "The magnetic order is undecided, since the lowest states are too close to rank with confidence."], "on_the_method": {"known_error": "We have no test on magnets or on bands as narrow as its electrons' and holes', whose masses depend strongly on the functional, and whose real carriers often hop as small polarons."}}, "run_times": {"this_property": ["r²SCAN+rVV10 single point with band energies, 5 runs (12 atoms, 120 k-points, spin-polarised): from 3.5 min (bands at 101 k-points) to 6.2 min (bands at 320 k-points) on 16 vCPUs (Intel Xeon), summing to 24 min.", "BoltzTraP2, band interpolation and Boltzmann transport (12 atoms, 9 bands, 119 irreducible k-points): 6 s on 4 vCPUs (Intel Xeon).", "Together these used 6.5 vCPU-hours."]}}